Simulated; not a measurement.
{"formula": "RhIr", "space_group": "P4/mmm", "property": "plasma frequency and Fermi velocity", "method": {"name": "r²SCAN", "program": "The DFT code and BoltzTraP2 26.3.1", "known_error": "In our tests on 28 metals, its plasma frequencies missed the measured ones by 13% in the median and were mostly too high, most of all in the magnets Fe and FeSn, at 1.7 and 2.6 times the measured."}, "notes": ["BoltzTraP2 interpolated the bands from 1521 irreducible k-points. The sums over the Fermi surface are at 300 K, without spin–orbit coupling. The plasma frequency is Drude's, unscreened. All electrons are taken to have one mean free path λ, which isn't calculated. Correlations that make electrons heavier are left out."], "caution": "The crystal's structure or ground state is in some doubt; see the notes after the results.", "structure": {"cell": {"a": 2.699, "c": 3.829}, "sites": [["Rh", "1a", 0, 0, 0], ["Ir", "1d", 0.5, 0.5, 0.5]], "relaxed_in": "r²SCAN", "starting_structure": "a calculated one from the Alexandria database"}, "values": {"plasma_frequency_eV": 9.92, "rms_fermi_velocity_1e5_m_per_s": 7.1, "resistivity_times_mean_free_path_1e-16_ohm_m2": 3.7, "lowest_plasma_frequency_eV": 9.67, "highest_plasma_frequency_eV": 10.04, "resistivity_times_mean_free_path_along_best_axis_1e-16_ohm_m2": 3.6, "resistivity_times_mean_free_path_along_worst_axis_1e-16_ohm_m2": 3.91}, "ground_state": {"method": "r²SCAN", "program": "dft", "energy_above_hull_meV_per_atom": 14, "magnetic_order": "none"}, "notes_on_the_results": {"notes": ["The plasma frequency is 10.04 eV in the ab plane and 9.67 along c, with a root mean square of 9.92. On their own k-mesh, these sums have 1.04 states per eV and atom at the Fermi level.", "The resistivity times λ is 3.60 × 10⁻¹⁶ Ω m² in the ab plane and 3.91 along c, with a harmonic mean of 3.70.", "The remaining notes are on the crystal's structure and ground state.", "Another structure of this formula, one from the Materials Project in space group R-3m, lies 11 meV per atom below the crystal."]}, "run_times": {"this_property": ["r²SCAN single point with band energies, 5 runs (2 atoms, 1,400 k-points): from 5 s (bands at 245 k-points) to 26 s (bands at 1,521 k-points) on 4 vCPUs (Intel Xeon), summing to 57 s.", "BoltzTraP2, band interpolation and Boltzmann transport, 3 runs (2 atoms, 8 bands): from 20 s (585 irreducible k-points) to 26 s (245 irreducible k-points) on 4 vCPUs (Intel Xeon), summing to 69 s.", "Together these used 8.4 vCPU-minutes."]}}